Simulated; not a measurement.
{"material": "amorphous SiO₂/largely crystalline HfO₂ with an oxide layer of 75% P and 25% Pr", "family": "dipole layers between amorphous silica and largely crystalline hafnia", "design": {"dopant": "P", "codopant": "Pr", "share": 25}, "added_cations_1e14_per_cm2": {"P": 5.44, "Pr": 1.81}, "method": "Learned potentials made this structure. NEP89 quenched the two films, and PET-MAD relaxed them, and then, with every mass set to 25 u, melted the middle of the stack at 5000 K, held it at 3200 K for 4.5 ps, cooled it to 1400 K in 9 ps and then to 100 K, and relaxed it. r²SCAN in our DFT code at 500 eV (PAW, Γ point, dipole correction) then relaxed it for up to 12 steps, towards 0.12 eV/Å. Atoms tagged 0 stayed where the potentials put them, and those tagged 2 moved as one body. The undoped stacks' and crystalline oxides' values were calculated beforehand in our DFT code, with the same PAW files. A threshold shift is the vacuum step of a blank, which is the same stack with a layer of HfO₂, less this stack's. The learned potential is poor for open 4f shells, so it melted La in place of Pr, and only the DFT relaxation tells the two apart. There Pr is trivalent, with its 4f electrons held in the core, so their levels are left out of the gap. In trials with P alone, no chain of bonds joined the silica to the hafnia in 3 of 16 cells. The shift of such a cell is that of two separate faces with the oxide between them, and not of a bonded gate stack.", "check_against_measurements": "This method missed its check: for six elements, differences between mean shifts were 0.32 V off, where 0.25 was allowed and predicting no change gives 0.44. That supports a large change's direction, and not its size. The other quantities are unchecked. No measured shift was compared for P. No measured shift was compared for Pr.", "limits": "There is no silicon channel, gate metal or fixed charge, and the layer was put at the interface by hand. The potentials have no explicit long-range electrostatics. PET-MAD's energies favour large dipoles more than r²SCAN's do, so it probably exaggerates differences between layers. The slab's free faces can set its gap. The melt's height is fixed by an assumed volume for each oxide, which the added thickness mostly repeats.", "note": "This is one small glass. Its step scatters from glass to glass by 0.6 to 1.2 V, depending on the layer, so only the mean of many is a prediction. A state's shares are as our DFT code divides it among the atoms, and another division would give other shares.", "caution": "Some of these results are doubtful; see the notes after them.", "zero_of_the_shifts": "The blank only adds HfO₂ to HfO₂, which should shift nothing, yet its vacuum step lies 0.26 ± 0.05 V from that of the stack with no layer, for an unknown cause. So the zero of these shifts is unsure by about that much, and those from the blank were mostly more negative than the measured ones.", "threshold_shift_of_all_cells_V": {"mean": -0.481, "standard_error": 0.098, "cells": 127, "mean_from_the_stack_with_no_layer": -0.208}, "r2SCAN": {"vacuum_step_hafnia_less_silica_eV": 0.461, "slab_gap_eV": 3.727, "highest_filled_state_shares": {"Si": 0.0, "O": 0.96, "Hf": 0.04, "Pr": 0.0, "P": 0.0}, "lowest_empty_state_shares": {"Si": 0.27, "O": 0.72, "Hf": 0.0, "Pr": 0.0, "P": 0.01}, "threshold_shift_V": -2.302, "largest_force_left_eV_per_angstrom": 0.181, "dopants": {"P": {"effective_coordination_number": 3.9, "oxygen_bond_angstrom": 1.536, "share_of_its_oxygens_on_Si": 0.25, "share_of_its_oxygens_on_Hf": 0.46}, "Pr": {"effective_coordination_number": 5.86, "oxygen_bond_angstrom": 2.414, "share_of_its_oxygens_on_Si": 0.0, "share_of_its_oxygens_on_Hf": 0.5}}, "Si_O_Si_bridges": 45, "oxygens_on_one_Si": 6, "O_O_bonds": 0}, "structure_from_the_learned_potentials": {"cell_angstrom": [10.5, 10.5, 30.0], "elements": "Si O O O O Si Si O O O Si O Si O O Si Si O Si Si O O O O O O O Si O O Si O O O O O O O Si O Si Si O O Si O Si O O O O Si O O O O Si O O O Si O O Si O O Si O O Si Si Si O O O O Hf O O Hf Hf O O O O O Hf O O O O O Hf O O O Hf O O O O O O Hf O O Hf Hf Hf O O O O O Hf O O Hf Hf Hf O O Hf O O Hf O O O O Hf Hf O O Hf O Hf O Hf Hf O Hf Hf O O Pr O O O O O P P O P O O O P O Pr O O P O O P O O O", "tags": "11111010010010001101010101001101001111001001101010010010000111100101101111211121121112111212112221221111212212122111111222222121212211222212222211111111111111111111111111", "positions_angstrom": [[8.697, 2.983, 13.618], [7.58, 8.92, 12.407], [2.829, 8.679, 10.99], [9.608, 9.938, 11.428], [9.134, 4.403, 12.973], [1.683, 9.349, 5.815], [9.148, 6.893, 9.5], [3.358, 4.165, 8.411], [4.925, 0.256, 5.573], [8.318, 8.189, 9.988], [9.61, 0.079, 5.999], [5.833, 0.377, 8.039], [3.552, 2.127, 11.354], [0.012, 7.313, 8.691], [5.95, 8.423, 5.243], [5.747, 9.278, 8.309], [8.1, 1.786, 9.877], [2.313, 3.105, 11.844], [7.364, 8.308, 6.087], [6.32, 3.331, 11.922], [2.105, 6.207, 7.658], [0.916, 5.44, 12.639], [8.967, 1.576, 5.821], [9.615, 1.745, 13.119], [4.511, 8.769, 7.364], [5.292, 8.82, 9.797], [7.072, 8.589, 7.671], [4.584, 9.181, 5.77], [7.507, 0.265, 10.229], [3.497, 0.539, 11.616], [1.116, 0.447, 8.12], [6.004, 4.974, 11.962], [8.209, 4.13, 6.511], [3.106, 8.949, 5.092], [9.302, 7.027, 13.285], [3.519, 5.359, 12.292], [7.116, 2.9, 10.573], [4.876, 2.677, 12.033], [8.014, 2.541, 6.743], [8.266, 6.064, 8.412], [8.508, 8.414, 13.649], [0.682, 6.831, 7.287], [0.907, 7.991, 6.208], [1.16, 0.45, 12.081], [8.157, 9.45, 10.97], [1.533, 2.036, 8.105], [10.135, 0.915, 11.817], [8.243, 2.182, 8.315], [1.747, 5.109, 10.244], [2.145, 10.183, 7.127], [6.48, 2.259, 6.336], [2.216, 10.204, 11.061], [10.131, 0.107, 7.557], [10.202, 5.732, 6.631], [7.161, 2.829, 13.187], [7.892, 6.78, 5.918], [8.597, 5.654, 6.862], [3.987, 2.076, 7.145], [8.492, 9.428, 5.68], [9.486, 6.016, 10.839], [2.098, 4.719, 11.786], [3.749, 6.592, 9.577], [9.602, 1.836, 10.554], [5.31, 1.259, 6.777], [0.48, 10.253, 5.121], [3.636, 2.097, 9.752], [3.064, 2.584, 8.343], [1.484, 10.426, 9.618], [4.984, 7.252, 11.772], [2.675, 5.5, 8.978], [4.158, 7.864, 10.481], [9.811, 5.75, 12.407], [2.886, 8.107, 19.719], [5.431, 10.11, 19.286], [1.946, 9.276, 23.094], [6.807, 0.145, 15.034], [7.125, 9.045, 19.392], [7.534, 8.213, 14.931], [8.944, 9.276, 23.093], [9.634, 9.93, 17.591], [0.444, 3.925, 18.998], [3.696, 8.95, 24.907], [1.989, 5.191, 19.231], [9.465, 2.939, 19.948], [0.102, 0.212, 21.238], [1.941, 1.303, 22.893], [2.03, 1.08, 17.203], [0.266, 5.331, 21.17], [3.642, 5.332, 21.156], [5.445, 4.024, 23.093], [4.256, 2.51, 19.974], [8.946, 4.028, 23.096], [3.927, 4.301, 19.404], [2.702, 4.524, 15.016], [3.694, 1.257, 24.847], [0.194, 6.509, 24.858], [3.696, 10.389, 23.376], [7.835, 3.26, 17.566], [7.195, 6.508, 24.852], [1.946, 4.028, 23.091], [0.497, 7.986, 20.798], [7.127, 0.011, 21.259], [3.47, 10.474, 21.186], [5.242, 1.002, 20.748], [0.197, 3.698, 24.906], [3.374, 10.331, 17.588], [5.444, 7.803, 24.483], [0.194, 10.391, 23.377], [4.226, 8.627, 18.178], [7.193, 3.698, 24.908], [1.643, 2.424, 18.657], [0.194, 8.951, 24.906], [8.942, 1.304, 22.896], [6.966, 2.325, 20.425], [7.468, 4.017, 19.586], [7.656, 5.203, 21.16], [0.897, 10.203, 18.561], [8.804, 1.208, 20.813], [9.107, 6.714, 20.875], [8.944, 7.804, 24.484], [8.946, 6.555, 22.899], [3.696, 6.508, 24.855], [5.444, 2.552, 24.482], [5.442, 1.303, 22.896], [0.194, 1.258, 24.849], [1.64, 9.699, 20.423], [7.193, 8.949, 24.907], [3.121, 2.269, 16.009], [5.442, 6.551, 22.899], [8.178, 6.236, 16.792], [8.945, 2.552, 24.482], [1.944, 7.805, 24.487], [10.273, 3.577, 17.093], [7.657, 7.958, 20.873], [0.195, 5.143, 23.384], [5.446, 9.274, 23.091], [3.696, 5.141, 23.382], [7.195, 1.257, 24.854], [1.976, 6.494, 20.783], [7.195, 5.14, 23.381], [1.943, 6.555, 22.902], [1.945, 2.553, 24.479], [7.196, 10.391, 23.38], [3.694, 3.699, 24.907], [9.078, 5.477, 19.026], [5.775, 6.051, 16.558], [8.742, 3.088, 15.232], [10.396, 8.524, 16.219], [9.332, 1.304, 16.898], [3.494, 4.353, 17.354], [5.782, 4.784, 18.835], [3.649, 3.72, 15.933], [6.769, 9.392, 15.795], [5.104, 3.885, 15.565], [4.934, 5.94, 12.61], [7.633, 9.445, 17.127], [0.892, 0.162, 15.623], [9.157, 7.857, 18.545], [9.26, 6.486, 17.791], [5.172, 6.223, 14.035], [1.87, 6.513, 15.792], [5.942, 7.634, 18.558], [1.552, 8.499, 14.357], [9.002, 2.792, 16.736], [5.46, 8.719, 16.196], [8.699, 10.425, 19.258], [0.471, 9.311, 15.004], [0.186, 6.176, 17.385], [9.712, 9.503, 14.066], [3.584, 7.126, 17.014]]}, "structure_after_r2SCAN": {"cell_angstrom": [10.5, 10.5, 30.0], "elements": "Si O O O O Si Si O O O Si O Si O O Si Si O Si Si O O O O O O O Si O O Si O O O O O O O Si O Si Si O O Si O Si O O O O Si O O O O Si O O O Si O O Si O O Si O O Si Si Si O O O O Hf O O Hf Hf O O O O O Hf O O O O O Hf O O O Hf O O O O O O Hf O O Hf Hf Hf O O O O O Hf O O Hf Hf Hf O O Hf O O Hf O O O O Hf Hf O O Hf O Hf O Hf Hf O Hf Hf O O Pr O O O O O P P O P O O O P O Pr O O P O O P O O O", "tags": "11111010010010001101010101001101001111001001101010010010000111100101101111211121121112111212112221221111212212122111111222222121212211222212222211111111111111111111111111", "positions_angstrom": [[8.709, 2.812, 13.557], [7.562, 8.846, 12.337], [2.847, 8.608, 10.957], [9.646, 9.805, 11.324], [9.191, 4.192, 12.853], [1.683, 9.349, 5.815], [9.165, 6.845, 9.5], [3.358, 4.165, 8.411], [4.925, 0.256, 5.573], [8.292, 8.105, 9.966], [9.61, 0.079, 5.999], [5.833, 0.377, 8.039], [3.559, 2.063, 11.316], [0.012, 7.313, 8.691], [5.95, 8.423, 5.243], [5.747, 9.278, 8.309], [8.135, 1.728, 9.865], [2.297, 3.027, 11.759], [7.364, 8.308, 6.087], [6.331, 3.252, 11.925], [2.105, 6.207, 7.658], [0.911, 5.364, 12.608], [8.967, 1.576, 5.821], [9.537, 1.535, 13.02], [4.511, 8.769, 7.364], [5.308, 8.797, 9.792], [7.072, 8.589, 7.671], [4.584, 9.181, 5.77], [7.534, 0.205, 10.188], [3.509, 0.476, 11.562], [1.116, 0.447, 8.12], [6.024, 4.896, 11.911], [8.209, 4.13, 6.511], [3.106, 8.949, 5.092], [9.2, 6.824, 13.181], [3.531, 5.284, 12.166], [7.169, 2.826, 10.595], [4.882, 2.614, 11.985], [8.014, 2.541, 6.743], [8.266, 6.064, 8.412], [8.428, 8.219, 13.567], [0.682, 6.831, 7.287], [0.907, 7.991, 6.208], [1.171, 0.33, 12.061], [8.161, 9.376, 10.929], [1.533, 2.036, 8.105], [10.155, 0.775, 11.742], [8.243, 2.182, 8.315], [1.733, 5.089, 10.221], [2.145, 10.183, 7.127], [6.48, 2.259, 6.336], [2.235, 10.126, 11.036], [10.131, 0.107, 7.557], [10.202, 5.732, 6.631], [7.143, 2.755, 13.207], [7.892, 6.78, 5.918], [8.597, 5.654, 6.862], [3.987, 2.076, 7.145], [8.492, 9.428, 5.68], [9.512, 5.884, 10.764], [2.094, 4.639, 11.754], [3.785, 6.562, 9.547], [9.662, 1.725, 10.477], [5.31, 1.259, 6.777], [0.48, 10.253, 5.121], [3.668, 2.052, 9.714], [3.064, 2.584, 8.343], [1.502, 10.386, 9.593], [5.021, 7.174, 11.748], [2.675, 5.5, 8.978], [4.191, 7.815, 10.475], [9.795, 5.59, 12.333], [2.686, 7.639, 19.44], [5.278, 9.624, 18.989], [1.753, 8.632, 22.818], [6.664, -0.189, 14.922], [6.921, 8.501, 19.139], [7.406, 7.898, 14.767], [8.751, 8.632, 22.817], [9.485, 9.395, 17.38], [0.286, 3.457, 19.031], [3.503, 8.306, 24.631], [1.722, 4.897, 18.824], [9.323, 2.326, 19.785], [-0.095, -0.404, 21.002], [1.748, 0.659, 22.617], [1.859, 0.81, 17.147], [0.133, 4.681, 20.857], [3.368, 4.664, 20.821], [5.252, 3.38, 22.817], [4.19, 1.976, 19.757], [8.753, 3.384, 22.82], [3.595, 3.656, 19.07], [2.452, 4.112, 14.638], [3.502, 0.613, 24.571], [0.001, 5.865, 24.581], [3.504, 9.745, 23.1], [7.811, 2.702, 17.379], [7.002, 5.864, 24.576], [1.753, 3.384, 22.815], [0.292, 7.402, 20.527], [6.942, -0.619, 20.98], [3.297, 9.9, 20.915], [5.081, 0.446, 20.501], [0.005, 3.054, 24.63], [3.182, 10.044, 17.475], [5.252, 7.159, 24.207], [0.001, 9.747, 23.101], [4.016, 8.252, 17.891], [7.001, 3.054, 24.632], [1.848, 2.229, 18.675], [0.001, 8.307, 24.63], [8.75, 0.66, 22.62], [6.823, 1.726, 20.17], [7.222, 3.427, 19.305], [7.497, 4.597, 20.853], [0.695, 9.918, 18.37], [8.623, 0.613, 20.572], [8.952, 6.135, 20.607], [8.751, 7.16, 24.207], [8.753, 5.911, 22.623], [3.503, 5.864, 24.579], [5.251, 1.908, 24.206], [5.25, 0.659, 22.62], [0.002, 0.614, 24.573], [1.479, 9.197, 20.188], [7.0, 8.305, 24.631], [2.874, 1.924, 15.804], [5.25, 5.907, 22.623], [7.752, 5.658, 16.654], [8.752, 1.908, 24.206], [1.751, 7.161, 24.21], [10.346, 2.676, 17.124], [7.49, 7.324, 20.544], [0.002, 4.499, 23.108], [5.253, 8.63, 22.814], [3.503, 4.497, 23.105], [7.003, 0.613, 24.577], [1.837, 5.999, 20.474], [7.002, 4.496, 23.105], [1.751, 5.911, 22.626], [1.752, 1.909, 24.202], [7.003, 9.747, 23.103], [3.502, 3.055, 24.63], [8.993, 4.899, 18.719], [5.418, 5.568, 16.444], [8.891, 2.842, 15.152], [10.481, 8.109, 16.029], [9.067, 0.681, 16.5], [3.321, 4.089, 16.961], [5.516, 4.141, 18.546], [3.413, 3.348, 15.575], [6.594, 9.034, 15.638], [4.853, 3.468, 15.157], [4.935, 5.841, 12.552], [7.45, 8.98, 16.968], [0.912, -0.182, 15.461], [9.044, 7.272, 18.17], [9.0, 5.89, 17.444], [5.106, 6.057, 13.992], [1.628, 6.114, 15.504], [5.651, 7.139, 18.322], [1.488, 8.175, 14.084], [8.981, 2.204, 16.578], [5.265, 8.392, 15.996], [8.571, 9.804, 19.046], [0.485, 8.993, 14.841], [-0.238, 5.52, 16.708], [9.652, 9.25, 14.008], [3.328, 6.822, 16.699]]}, "notes_on_the_results": {"known_limit": "Where our DFT code holds a lanthanide's 4f shell in the core, it uses pslibrary's PAW files with an added f projector. That projector was set by agreement with VASP, so a repeat in VASP isn't wholly independent. "}, "run_times": ["melt and quench of 2 cells with the learned potential PET-MAD, 64 runs (170 atoms): 2,153 to 7,219 s each on 4 vCPUs (AMD EPYC, Intel Xeon).", "r²SCAN relaxation in our DFT code, 128 runs (170 atoms): 154 to 1,458 s each on 16 vCPUs (AMD EPYC, Intel Xeon).", "HSE06 single point in our DFT code, 4 runs (170 atoms): 589 to 889 s each on 16 vCPUs (AMD EPYC, Intel Xeon)."]}